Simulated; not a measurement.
{"formula": "V3S5", "space_group": "P1", "property": "electronic permittivity and Born charges", "method": {"name": "HSE06 perturbation theory, with the ions held, on the structure from r²SCAN, in its magnetic order", "program": "dft", "known_error": "In our tests of HSE06 on 15 magnetic insulators, beside four in which it gave no value or didn't finish, the electronic permittivity was typically 6% from the measured one, and no crystal's mean error was much over 10%, except in two compounds of Eu, whose values were 20 and 51% too high."}, "notes": ["The structure's stability wasn't tested in HSE06.", "The remaining notes are on the crystal's structure and ground state.", "r²SCAN can choose the wrong magnetic order, or give one to a crystal that really has none."], "caution": "Some of these results are doubtful; see the notes after them.", "values": {"electronic_permittivity": null, "refractive_index": null, "principal_refractive_indices": null, "birefringence": null, "reflectance_below_the_gap": null, "electronic_polarisability_Å3_per_formula_unit": null, "electronic_permittivity_tensor": null, "born_charges_e": null}, "structure": {"cell": {"a": 5.58, "b": 7.111, "c": 7.831, "alpha": 110.8, "beta": 97.17, "gamma": 104.93}, "sites": [["V", "1a", 0, 0, 0], ["V", "1a", 0.0706, 0.2906, 0.8007], ["V", "1a", 0.199, 0.3956, 0.3934], ["V", "1a", 0.4132, 0.8019, 0.7985], ["V", "1a", 0.6073, 0.1938, 0.1935], ["V", "1a", 0.7992, 0.5981, 0.5958], ["S", "1a", 0.0444, 0.652, 0.8917], ["S", "1a", 0.1025, 0.9419, 0.7042], ["S", "1a", 0.241, 0.0559, 0.2922], ["S", "1a", 0.3029, 0.3407, 0.1008], ["S", "1a", 0.4331, 0.4503, 0.6921], ["S", "1a", 0.4956, 0.7369, 0.498], ["S", "1a", 0.6396, 0.852, 0.0928], ["S", "1a", 0.7032, 0.1454, 0.8996], ["S", "1a", 0.8427, 0.2525, 0.4946], ["S", "1a", 0.9007, 0.5402, 0.3026]], "relaxed_in": "r²SCAN", "starting_structure": "a guess, made by putting other elements into another crystal's structure, and relaxing or resizing it with learned potentials"}, "ground_state": {"method": "r²SCAN", "program": "dft", "energy_above_hull_meV_per_atom": 56, "magnetic_order": "antiferromagnetic"}, "notes_on_the_results": {"notes": ["The numbers that follow are only as calculated, and are too unsure to count as results. The response to a field didn't converge with the k-points of our usual mesh, and a run on a finer one gave no result.", "Electronic permittivity ε∞, with the ions held: principal values of 9.63, 20.22 and 32.66, with a mean of 20.84. Well below the gap and above the vibrations, the mean gives a refractive index of 4.565, and the birefringence is 2.612.", "Born charges in e, as means over directions, with their range over an element's sites: V −0.92 to +4.23, S −1.94 to +0.83.", "Where the gap without exact exchange is narrow or closed, as it is here, HSE06's electronic permittivity can be far off.", "The remaining notes are on the crystal's structure and ground state.", "Another structure of this formula, one from the Materials Project in space group P-1, lies 30 meV per atom below the crystal.", "Calculated moments can open a gap as narrow as this crystal's in one that is really a metal, as r²SCAN's do in TaSe₂, though a real gap may also be wider."]}, "run_times": {"this_property": ["HSE06 single point (32 atoms, 18 k-points, spin-polarised): 3.5 min on 16 vCPUs (AMD EPYC).", "HSE06 DFPT permittivity and Born charges with their ground state (32 atoms, 18 k-points, spin-polarised): 4.8 h on 32 vCPUs (AMD EPYC).", "PBEsol+U single point, 5 runs (32 atoms, spin-polarised): from 26 s (18 k-points) to 89 s (80 k-points) on 16 vCPUs (AMD EPYC), summing to 3.5 min.", "PBEsol+U search for the lowest filling of the orbitals (32 atoms, 6 k-points, spin-polarised, light settings): 2.3 min on 4 vCPUs (AMD EPYC).", "PBEsol+U single point with band energies, 2 runs (32 atoms, 80 k-points, spin-polarised): 1.8 min (bands at 37 k-points) and 3.8 min (bands at 175 k-points) on 16 vCPUs (AMD EPYC).", "HSE06 DFPT permittivity and Born charges with their ground state, unfinished (32 atoms, 60 k-points, spin-polarised): 20 h on 32 vCPUs (AMD EPYC).", "Together these used 796 vCPU-hours."]}}